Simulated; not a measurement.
{"formula": "Fe7Co", "space_group": "P4/mmm", "property": "phonon spectrum", "method": {"name": "harmonic phonons by finite displacements in r²SCAN", "program": "The DFT code for the forces and phonopy 4.13 for the interpolation, with our own scripts for the force constants and sums", "known_error": "In our tests on crystals that r²SCAN makes magnetic metals, the highest optical frequency at Γ, without any longitudinal shift, was typically 4% from the measured one and at worst 19% (12 crystals), but it gave a stable ferromagnet (hcp Co) a large imaginary mode in two programs."}, "notes": ["The force constants are from frozen waves at 8 distinct wavevectors, on a superlattice that is at least 11 Å across.", "The electrons are smeared by 0.15 eV, which weakens any anomaly that comes from the Fermi surface.", "The sums over the modes are given whether or not the crystal survives to each temperature, and leave out anharmonicity, thermal expansion, the electrons' part and the spins' part.", "The k-points can move a metal's low modes far: in our tests a denser mesh raised one by half in one metal, and made a large imaginary one real in another.", "An instability that the Fermi surface causes between the calculated wavevectors could be missed, as could a weak one to a uniform strain.", "The Debye temperature is that of a Debye spectrum with the same mean frequency, and can lie far from the usual one, which rests on the sound waves.", "The dispersion's lines are in the reciprocal axes of the conventional cell, and run from Γ up to the wave that doubles the primitive cell. A point with * is interpolated, which is least sure for the lowest branches, and can make a real mode imaginary.", "The remaining notes are on the crystal's structure and ground state.", "r²SCAN puts the magnetic metals Cr, Fe and Co too low in energy beside many of their compounds, so one that has been made can seem unstable, most of all where that element is among its competing phases.", "r²SCAN can give a metal moments that are too large, or that the real one lacks, and can choose the wrong order."], "structure": {"cell": {"a": 4.017, "c": 5.747}, "sites": [["Fe", "1a", 0, 0, 0], ["Fe", "1b", 0, 0, 0.5], ["Fe", "1c", 0.5, 0.5, 0], ["Fe", "4i", 0, 0.5, 0.2544], ["Co", "1d", 0.5, 0.5, 0.5]], "relaxed_in": "r²SCAN", "starting_structure": "a calculated one from the Alexandria database"}, "values": {"has_imaginary_modes": false, "highest_frequency_cm-1": 317, "optical_frequencies_at_gamma_cm-1": [169, 169, 200, 200, 201, 201, 234, 234, 243, 244, 245, 245, 248, 248, 261, 261, 295, 295, 309, 311, 311], "frequencies_at_zone_boundary_cm-1": {"Z": [106, 106, 106, 106, 145, 161, 195, 195, 203, 203, 221, 231, 234, 240, 266, 266, 272, 272, 286, 288, 288, 295, 295, 299], "X": [111, 112, 144, 150, 181, 182, 184, 186, 227, 228, 229, 229, 230, 232, 239, 243, 256, 271, 289, 290, 296, 299, 301, 310], "R": [155, 156, 157, 159, 163, 163, 164, 165, 197, 204, 213, 225, 251, 260, 262, 267, 268, 271, 277, 278, 279, 280, 289, 294], "M": [165, 168, 168, 173, 195, 197, 197, 197, 200, 200, 205, 207, 215, 234, 234, 243, 262, 262, 263, 271, 310, 314, 314, 317], "A": [171, 177, 177, 178, 184, 184, 185, 192, 194, 214, 214, 219, 219, 220, 220, 223, 281, 281, 281, 296, 298, 301, 301, 305]}, "dispersion_cm-1": {"(ζ, 0, 0)": {"ζ = 0": [0, 0, 0, 170, 170, 200, 200, 201, 201, 233, 234, 243, 244, 245, 245, 248, 248, 261, 261, 295, 295, 309, 311, 311], "ζ = 1/8*": [26, 37, 64, 166, 175, 195, 197, 203, 204, 226, 229, 229, 237, 243, 245, 259, 260, 266, 267, 292, 295, 305, 306, 311], "ζ = 1/4*": [54, 75, 126, 154, 186, 188, 191, 206, 212, 212, 213, 213, 239, 241, 241, 270, 274, 277, 279, 284, 292, 295, 295, 311], "ζ = 3/8*": [83, 112, 136, 176, 182, 182, 184, 191, 195, 218, 221, 222, 234, 236, 249, 261, 264, 278, 286, 288, 293, 296, 296, 311], "ζ = 1/2": [111, 112, 144, 150, 181, 182, 184, 186, 227, 228, 229, 229, 230, 232, 239, 243, 256, 271, 289, 290, 296, 299, 301, 310]}, "(ζ, ζ, 0)": {"ζ = 0": [0, 0, 0, 170, 170, 200, 200, 201, 201, 233, 234, 243, 244, 245, 245, 248, 248, 261, 261, 295, 295, 309, 311, 311], "ζ = 1/8*": [53, 54, 82, 171, 172, 194, 194, 203, 206, 222, 223, 228, 230, 240, 243, 265, 267, 270, 271, 289, 294, 301, 305, 307], "ζ = 1/4": [105, 105, 159, 176, 180, 182, 182, 199, 199, 204, 218, 220, 222, 232, 235, 268, 275, 282, 286, 291, 292, 293, 295, 297], "ζ = 3/8*": [152, 156, 170, 172, 177, 180, 190, 191, 200, 210, 218, 222, 228, 230, 238, 239, 244, 270, 275, 286, 304, 307, 308, 310], "ζ = 1/2": [165, 168, 168, 173, 195, 197, 197, 197, 200, 200, 205, 207, 215, 234, 234, 243, 262, 262, 263, 271, 310, 314, 314, 317]}, "(0, 0, ζ)": {"ζ = 0": [0, 0, 0, 170, 170, 200, 200, 201, 201, 233, 234, 243, 244, 245, 245, 248, 248, 261, 261, 295, 295, 309, 311, 311], "ζ = 1/8*": [27, 27, 38, 171, 171, 180, 180, 221, 221, 232, 234, 234, 234, 241, 244, 244, 258, 258, 273, 293, 293, 308, 310, 310], "ζ = 1/4*": [54, 54, 77, 155, 155, 179, 179, 218, 222, 222, 227, 233, 239, 239, 239, 242, 269, 269, 281, 289, 289, 304, 306, 306], "ζ = 3/8*": [80, 80, 115, 131, 131, 187, 187, 189, 211, 211, 223, 232, 236, 240, 255, 255, 277, 277, 284, 284, 285, 300, 300, 300], "ζ = 1/2": [106, 106, 106, 106, 145, 161, 195, 195, 203, 203, 221, 231, 234, 240, 266, 266, 272, 272, 286, 288, 288, 295, 295, 299]}}, "density_of_states": {"bin_width_cm-1": 20, "percent_of_modes": [0, 0, 0, 1, 1, 2, 3, 5, 9, 12, 11, 12, 11, 9, 15, 9]}, "mean_frequency_cm-1": 225, "mean_frequency_by_element_cm-1": {"Fe": 225, "Co": 224}, "debye_temperature_of_the_mean_frequency_K": 432, "widest_gap_cm-1": 0, "zero_point_energy_meV_per_atom": 41.8, "vibrational_free_energy_meV_per_atom": {"50 K": 42, "100 K": 40, "200 K": 29, "298 K": 7, "600 K": -100, "1000 K": -302}, "vibrational_entropy_J_per_K_mol_atoms": {"50 K": 0.9, "100 K": 5.5, "200 K": 16.7, "298 K": 25.2, "600 K": 41.7, "1000 K": 54.3}, "isochoric_heat_capacity_J_per_K_mol_atoms": {"50 K": 2.8, "100 K": 11.4, "200 K": 20.0, "298 K": 22.5, "600 K": 24.3, "1000 K": 24.7}, "isochoric_specific_heat_at_298_K_J_per_g_K": 0.4, "mean_on_site_force_constant_N_per_m": {"Fe": 178, "Co": 184}, "rms_displacement_along_one_axis_at_298_K_Å": {"Fe": 0.065, "Co": 0.063}, "rms_displacement_along_one_axis_at_0_K_Å": {"Fe": 0.039, "Co": 0.038}, "rms_displacement_by_axis_at_298_K_Å": {"Fe": {"c": 0.066, "perpendicular to c": 0.065}, "Co": {"c": 0.065, "perpendicular to c": 0.062}}}, "ground_state": {"method": "r²SCAN", "program": "dft", "energy_above_hull_meV_per_atom": 7, "magnetic_order": "ferromagnetic"}, "notes_on_the_results": {"notes": ["The zone's boundary is listed only where a wave doubles the cell. The softest mode there has 100% of its kinetic energy on Fe, and moves the atoms mostly perpendicular to c. Fe moves furthest.", "The spectrum has no gap wider than 6 cm⁻¹.", "The forces are those of its calculated ferromagnetic order at 0 K."]}, "run_times": {"this_property": ["r²SCAN single point (8 atoms, 864 k-points, spin-polarised): 26 s on 4 vCPUs (Intel Xeon).", "r²SCAN single point, 34 runs (spin-polarised): from 36 s (8 atoms, 864 k-points) to 13 min (32 atoms, 216 k-points) on 16 vCPUs (Intel Xeon), summing to 2.1 h.", "phonopy, phonon spectrum and thermal properties from given force constants (8 atoms): 2 s on 4 vCPUs (Intel Xeon).", "phonopy, phonon density of states from given force constants (8 atoms): 1 s on 4 vCPUs (Intel Xeon).", "phonopy, phonon dispersion from given force constants (8 atoms): 1 s on 4 vCPUs (Intel Xeon).", "Together these used 33 vCPU-hours."]}}